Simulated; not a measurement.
{"formula": "Hf2N2Te", "space_group": "Immm", "property": "phonon spectrum", "method": {"name": "harmonic phonons by finite displacements in r²SCAN", "program": "Our DFT code for the forces and phonopy 4.13 for the interpolation, with our own scripts for the force constants and sums", "known_error": "In our tests of r²SCAN, 11 of 136 crystals with a measured structure had an imaginary mode, and in 7 crystals whose lowest mode was at 20i to 73i cm⁻¹, VASP's lay within 9 cm⁻¹ of it."}, "notes": ["The force constants are from frozen waves at 12 distinct wavevectors, on a superlattice that is at least 11 Å across.", "The LO–TO splitting is from Born charges and ε∞ found by perturbation theory in our DFT code with r²SCAN.", "The optical frequencies at Γ are without the shift of the longitudinal modes.", "The zone's boundary is listed only where a wave doubles the cell.", "The dispersion's lines are in the reciprocal axes of the conventional cell, and run from Γ up to the wave that doubles the primitive cell. A point with * is interpolated, which is least sure for the lowest branches, and can make a real mode imaginary. At ζ = 0 the longitudinal modes have their shift for that direction.", "A negative frequency is an imaginary one.", "Wavevectors q are in the reciprocal axes of the conventional cell.", "The values leave out spin–orbit coupling."], "caution": "Some of these results are doubtful; see the notes after them.", "structure": {"cell": {"a": 3.692, "b": 4.112, "c": 12.599}, "sites": [["Hf", "4i", 0, 0, 0.1839], ["N", "4j", 0.5, 0, 0.27], ["Te", "2b", 0, 0.5, 0.5]], "relaxed_in": "r²SCAN", "starting_structure": "a calculated one from the Alexandria database"}, "values": {"has_imaginary_modes": true, "most_imaginary_frequency_cm-1": -30, "most_imaginary_at": "q = (1/2, 0, 1/2)", "highest_frequency_cm-1": 775, "optical_frequencies_at_gamma_cm-1": [36, 91, 137, 150, 163, 192, 370, 413, 428, 516, 619, 661], "highest_longitudinal_frequency_at_gamma_cm-1": 687, "frequencies_at_zone_boundary_cm-1": {"q = (1/2, 0, 1/2)": [-30, 76, 111, 121, 125, 133, 148, 182, 199, 437, 443, 564, 565, 614, 628], "q = (0, 0, 1)": [30, 32, 50, 86, 103, 126, 128, 148, 216, 386, 413, 419, 588, 613, 660], "q = (1/2, 1/2, 0)": [53, 94, 116, 121, 130, 146, 163, 228, 239, 371, 378, 469, 472, 768, 772], "q = (0, 1/2, 1/2)": [65, 74, 76, 109, 115, 117, 150, 210, 210, 421, 437, 529, 537, 729, 755]}, "dispersion_cm-1": {"(ζ, 0, 0)": {"ζ = 0": [0, 0, 0, 36, 124, 137, 150, 163, 192, 413, 428, 516, 572, 619, 661], "ζ = 1/4*": [15, 58, 93, 98, 128, 141, 147, 157, 181, 400, 490, 492, 598, 623, 633], "ζ = 1/2": [-30, 87, 96, 121, 125, 133, 155, 180, 199, 439, 440, 564, 565, 618, 624], "ζ = 3/4*": [17, 62, 80, 96, 131, 140, 143, 179, 180, 397, 500, 507, 543, 631, 634], "ζ = 1": [30, 32, 50, 86, 103, 126, 128, 148, 216, 386, 413, 419, 588, 613, 660]}, "(0, ζ, 0)": {"ζ = 0": [0, 0, 0, 37, 91, 137, 150, 163, 192, 370, 428, 516, 619, 661, 687], "ζ = 1/12*": [-2, 27, 29, 46, 90, 136, 152, 165, 192, 377, 428, 505, 617, 671, 692], "ζ = 1/4*": [26, 52, 65, 92, 97, 130, 156, 184, 196, 427, 427, 459, 601, 715, 721], "ζ = 1/2": [66, 73, 76, 109, 115, 116, 150, 208, 212, 421, 437, 530, 537, 730, 754], "ζ = 3/4*": [52, 79, 82, 90, 97, 123, 131, 179, 204, 412, 439, 486, 594, 617, 731], "ζ = 1": [30, 32, 50, 86, 103, 126, 128, 148, 216, 386, 413, 419, 588, 613, 660]}, "(0, 0, ζ)": {"ζ = 0": [0, 0, 0, 36, 91, 137, 150, 191, 192, 370, 413, 428, 587, 619, 661], "ζ = 1/4*": [10, 17, 30, 36, 90, 135, 150, 177, 202, 373, 413, 427, 587, 618, 661], "ζ = 1/2": [19, 33, 35, 59, 89, 132, 149, 160, 210, 378, 413, 424, 587, 616, 660], "ζ = 3/4*": [26, 34, 45, 86, 87, 129, 141, 148, 214, 384, 413, 420, 588, 614, 660], "ζ = 1": [30, 32, 50, 86, 103, 126, 128, 148, 216, 386, 413, 419, 588, 613, 660]}}, "density_of_states": {"bin_width_cm-1": 40, "percent_of_modes": [3, 10, 14, 19, 7, 7, 0, 0, 1, 5, 5, 6, 5, 3, 3, 3, 2, 3, 4, 2], "percent_imaginary": 0.7}, "mean_frequency_cm-1": null, "zero_point_energy_meV_per_atom": null, "vibrational_entropy_J_per_K_mol_atoms": null, "isochoric_heat_capacity_J_per_K_mol_atoms": null}, "ground_state": {"method": "r²SCAN", "program": "our DFT code", "energy_above_hull_meV_per_atom": 0, "magnetic_order": "none"}, "notes_on_the_results": {"notes": ["There are imaginary modes at 2 of the 12 wavevectors that were calculated. The lowest calculated mode is 30i cm⁻¹ at q = (1/2, 0, 1/2). It has 100% of its kinetic energy on Te, and moves the atoms mostly along b. Te moves furthest. So the crystal would distort at 0 K, unless zero-point motion prevents it. Heat can make such a structure stable, which harmonic phonons can't show.", "The sums over the modes don't count as values, since they need every mode to be real. With every imaginary mode, which is 0.7% of all, taken as a real one of the same size, the sums over the zone give a mean frequency of 292 cm⁻¹, a zero-point energy of 54.3 meV per atom, and at 298 K an entropy of 27.9 and a heat capacity of 20.3 J/(K·mol of atoms). The lowest gap in the spectrum runs from 239 to 352 cm⁻¹.", "The remaining notes are on the crystal's structure and ground state.", "Without spin–orbit coupling, a narrow gap in r²SCAN of a compound of Sb, Te, Hg or Tl can be too wide as well as too narrow."]}, "run_times": {"this_property": ["Our DFT code, r²SCAN single point, 27 runs: from 14 s (5 atoms, 256 k-points) to 75 s (10 atoms, 128 k-points) on 4 vCPUs, summing to 18 min.", "Our DFT code, r²SCAN single point, 27 runs (20 atoms, 64 k-points): 14 to 64 s each on 16 vCPUs, summing to 14 min.", "Our DFT code, r²SCAN DFPT permittivity and Born charges with their ground state (5 atoms, 240 k-points, 960-point k-mesh for the density and further k-points of its own for the field's response): 74 s on 16 vCPUs (Intel Xeon).", "phonopy, phonon spectrum and thermal properties from given force constants (5 atoms): 3 s on 4 vCPUs (AMD EPYC).", "phonopy, phonon density of states from given force constants (5 atoms): 2 s on 4 vCPUs (AMD EPYC).", "phonopy, phonon dispersion from given force constants (5 atoms): 2 s on 4 vCPUs (AMD EPYC).", "Together these used 5.2 vCPU-hours."]}}